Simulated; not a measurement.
{"formula": "Rb2MgTlSb2", "space_group": "Ibam", "property": "relaxed structure and formation energy", "method": {"name": "r²SCAN+rVV10", "program": "dft"}, "notes": ["A learned potential took the relaxation's first steps, and DFT finished it. No distortion of lower symmetry was looked for, except any that an order of spins or orbitals brings, so the crystal may be unstable against one.", "The values with spin–orbit coupling rest on a further run, with no atom moved. All the others leave it out.", "The hull is built from a list of measured and predicted phases of these elements, in the same method. Most of those were relaxed by a learned potential and then loosely by DFT, which in a few left the potential's cell as it was.", "Without spin–orbit coupling, which lowers free atoms of Tl, Pb, Bi and Po, the cohesive energy is too high.", "The states at the Fermi level are averaged over about 0.1 eV.", "The formation energy is relative to bcc Rb, hcp Mg, hcp Tl and rhombohedral Sb.", "Our list of phases has no other structure of this formula, so none was compared."], "values": {"formation_energy_eV_per_atom": -0.536, "energy_above_hull_meV_per_atom": 30, "cohesive_energy_eV_per_atom": 2.44, "band_gap_eV": 0.0, "states_at_fermi_level_per_eV_per_atom": 0.14, "unenhanced_sommerfeld_coefficient_mJ_per_K2_per_mol_of_atoms": 0.33, "density_g_per_cm3": 4.98, "volume_Å3_per_atom": 35.71, "magnetic_order": "none", "formation_energy_with_spin_orbit_eV_per_atom": -0.535, "band_gap_with_spin_orbit_eV": 0.0, "states_at_fermi_level_with_spin_orbit_per_eV_per_atom": 0.14, "dimensions_of_bonding": 3, "is_polar": false, "nearest_neighbours_Å": {"Mg–Sb": 2.93, "Tl–Sb": 3.15, "Rb–Tl": 3.75}, "neighbours": {"Rb": "2 Tl at 3.75 Å, 5 Sb at 3.76 to 3.82 Å, 2 Mg at 3.89 Å and 4 Rb (2 at 4.44 and 2 at 4.45 Å) [1 more Sb at 4.53 Å]", "Mg": "4 Sb at 2.93 Å, 2 Mg at 3.58 Å, 2 Tl at 3.60 Å and 4 Rb at 3.89 Å", "Tl": "4 Sb at 3.15 Å, 2 Tl at 3.58 Å, 2 Mg at 3.60 Å and 4 Rb at 3.75 Å", "Sb": "2 Mg at 2.93 Å, 2 Tl at 3.15 Å and 5 Rb at 3.76 to 3.82 Å [1 more Rb at 4.53 Å]"}, "lowest_mixture_of_other_formulas": [{"formula": "RbMgSb", "space_group": "P4/nmm", "share_of_atoms": 0.5, "formation_energy_eV_per_atom": -0.735, "structure_is_by_analogy": true}, {"formula": "RbTl2Sb", "space_group": "P2_1/m", "share_of_atoms": 0.333, "formation_energy_eV_per_atom": -0.311, "structure_is_by_analogy": true}, {"formula": "RbSb", "space_group": "P2_1/c", "share_of_atoms": 0.167, "formation_energy_eV_per_atom": -0.569, "structure_is_from": "the Materials Project"}], "energy_above_that_mixture_meV_per_atom": 30}, "structure": {"cell": {"a": 7.196, "b": 16.639, "c": 7.157}, "sites": [["Rb", "8j", 0.2298, 0.3286, 0], ["Mg", "4a", 0, 0, 0.25], ["Tl", "4b", 0.5, 0, 0.25], ["Sb", "8j", 0.2251, 0.1002, 0]], "relaxed_in": "r²SCAN+rVV10", "before_relaxation": {"source": "a calculated one from the Alexandria database", "space_group": "Ibam", "cell": {"a": 7.285, "b": 17.036, "c": 7.245}, "sites": [["Rb", "8j", 0.2326, 0.3285, 0], ["Mg", "4a", 0, 0, 0.25], ["Tl", "4b", 0.5, 0, 0.25], ["Sb", "8j", 0.2241, 0.0997, 0]]}}, "notes_on_the_results": {"notes": ["No moments survive from a start with parallel spins.", "Its electrons could fill whole bands, but these overlap the next by at least 1.13 eV."], "on_the_method": {"known_error": "On compounds with a large volume per atom in our tests, it missed measured formation enthalpies by 0.06 eV per atom and volumes by 1.7% on average. Its competing phases and elements may have used any of our builds. Put on one zero, their energies agreed within 0.13 meV per atom in nine of ten, but about one magnetic run in fifty ended in another state."}}, "run_times": {"relaxation_and_ground_state": ["The learned potential PET-MAD, first guess at the structure, which DFT may not use (12 atoms): 9 s on 4 vCPUs (Intel Xeon).", "r²SCAN+rVV10 single point, 2 runs (12 atoms): 21 s (24 k-points, spin-polarised) and 28 s (75 k-points, light settings) on 4 vCPUs (Intel Xeon).", "r²SCAN+rVV10 single point (12 atoms, 75 k-points, spin-polarised, light settings): 11 s on 16 vCPUs (Intel Xeon).", "r²SCAN+rVV10 relaxation, 2 runs (12 atoms): 17 s (200 k-points, 4 steps) and 23 s (120 k-points, 5 steps) on 16 vCPUs (Intel Xeon).", "r²SCAN+rVV10 single point with band energies (12 atoms, 120 k-points, bands at 108 k-points): 32 s on 16 vCPUs (Intel Xeon).", "r²SCAN+rVV10 single point with density of states (12 atoms, 48 k-points, 384-point k-mesh for the density of states): 16 s on 16 vCPUs (Intel Xeon).", "r²SCAN+rVV10+SOC single point with density of states (12 atoms, 48 k-points, 384-point k-mesh for the density of states): 38 s on 16 vCPUs (Intel Xeon).", "Together these used 40 vCPU-minutes."]}}